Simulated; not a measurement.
{"formula": "Fe2Co3Ge", "space_group": "P-3m1", "property": "optical response and colour of a metal", "method": {"name": "r²SCAN", "program": "dft", "known_error": "In our tests on 21 metals, its reflectance near 633 nm missed the measured one by 4 percentage points in the median, but by 19 to 28 in copper, TiN and AuAl₂, and in an earlier test by 38 in VN."}, "notes": ["The spectrum is that of independent particles, without local fields or spin–orbit coupling. The free electrons' damping isn't calculated, but taken as 0.1 eV. The transitions between bands are smeared by 0.1 eV, and their lifetimes, which would smooth peaks and dips, are left out.", "A reflectance is a flat surface's at normal incidence, and the colour is that of its mirror reflection in daylight. They and ε are means over polarisations. The film is free-standing and has that mean ε, and the sunlight is AM1.5G. The sphere is far smaller than the wavelength, and a value for a range is a mean over photon energy. The dip is the lowest clear local minimum from 390 to 750 nm, and its place is only rough.", "These are the figures of the magnetic order that is given, and can change much with that order. The plasma energy and colour can be far off if the moments are false.", "The lowest plasmon is taken as the first energy at which ε₁ rises through zero with an ε₂ under 2, or under 5 if that zero is sharp. The strongest peak of energy loss can lie far higher. Over 8 eV ε₁ often grazes zero, so the plasmon can be many eV wide, and another zero could have counted. Its energy hasn't been tested against measurement.", "The remaining notes are on the crystal's structure and ground state.", "r²SCAN puts the magnetic metals Cr, Fe and Co too low in energy beside many of their compounds, so one that has been made can seem unstable, most of all where that element is among its competing phases.", "r²SCAN can give a metal moments that are too large, or that the real one lacks, and can choose the wrong order."], "values": {"unscreened_plasma_energy_of_free_electrons_eV": 5.77, "least_unscreened_plasma_energy_over_polarisations_eV": 5.61, "polarisation_of_plasmon_and_onset": "none, as they are those of the mean ε", "lowest_plasmon_eV": 17.43, "interband_onset_eV": null, "reflectance_percent": {"450 nm": 52, "550 nm": 54, "633 nm": 60, "650 nm": 62}, "permittivity_at_633_nm": {"ε1": -4.5, "ε2": 22}, "dip_in_reflectance": {"wavelength_nm": 410, "reflectance_percent": 51}, "interband_ε2": {"0.5 eV": 15, "0.75 eV": 9.1, "1 eV": 12, "1.25 eV": 18, "1.5 eV": 23, "2 eV": 21, "3 eV": 17, "5 eV": 6.3}, "plasmonic_quality_−ε1/ε2_at_633_nm": 0.2, "colour_CIELAB": {"L*": 79, "a*": 2, "b*": 2, "C*": 3}, "sunlight_absorbed_by_an_opaque_piece_percent": 42, "daylight_through_a_10_nm_film_percent": 22, "width_of_hyperbolic_range_eV": 0.0, "absorption_of_a_small_sphere_in_water_um2_per_um3": {"400 to 700 nm": 13, "700 to 1350 nm": 5.2}, "mean_interband_ε2_from_800_to_2500_nm": 15}, "structure": {"cell": {"a": 4.026, "c": 4.959}, "sites": [["Fe", "2d", "1/3", "2/3", 0.1686], ["Co", "1a", 0, 0, 0], ["Co", "2d", "1/3", "2/3", 0.673], ["Ge", "1b", 0, 0, 0.5]], "relaxed_in": "r²SCAN", "starting_structure": "a calculated one from the Alexandria database"}, "ground_state": {"method": "r²SCAN", "program": "dft", "energy_above_hull_meV_per_atom": 5, "magnetic_order": "ferromagnetic"}, "notes_on_the_results": {"notes": ["The free electrons' plasma energy is 5.77 eV (5.8 across c and 5.6 along c). The mean ε₁ first rises through zero at 1.02 eV, but with an ε₂ of 17 that is too damped to count as a plasmon. The lowest zero that is sharp, or has little loss, is the plasmon at 17.43 eV.", "Up to 8 eV, the mean ε₂ of the transitions between bands has local peaks of 37 at 1.7 eV and 8.1 at 6.6 eV. It is already over 1 at 0.3 eV, the lowest energy that is looked at, so no onset is given. A clear window, in which it stays under 1 just above the plasmon, is looked for only where the plasmon lies under 5 eV.", "At 633 nm, depending on the polarisation, it reflects 61% across c and 58% along c, a contrast of 3 points.", "Between 0.5 and 5 eV, a small sphere of it in water absorbs with its most prominent peak at 1.03 eV, where its cross-section for each volume is 7.4 μm² per μm³ and ε is −4.7 + 11i for the polarisation that absorbs most. By 5 eV that cross-section has risen further, to 75. The sphere's plasmon needs ε₁ near −3.5 and a small ε₂.", "From 2.73 eV to 3.17 eV, ε₁ is negative for one polarisation and positive for another, and that is the widest of several such stretches. But to count as hyperbolic it has to be larger in size than ε₂ in both, and no such range is 0.05 eV wide. Within that stretch it comes nearest at 2.90 eV, where ε is −1.5 + 17i across c and 1.6 + 17i along c."]}, "run_times": {"this_property": ["r²SCAN single point with independent-particle optics (6 atoms, 1,152 k-points, 49 empty bands, spin-polarised): 17 min on 16 vCPUs (AMD EPYC)."]}}